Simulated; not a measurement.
{"formula": "AgIr(SO4)2", "space_group": "C2/m", "property": "electric field gradients and quadrupole couplings", "method": {"name": "r²SCAN", "program": "dft", "known_error": "These runs use's own PAW data, which differ from the ground state's."}, "notes": ["The gradients are for atoms at rest. Vzz is the tensor's principal value of largest size. A coupling is the size of eQVzz/h, for the isotope's tabulated quadrupole moment Q (Stone, IAEA, INDC(NDS)-0833, 2021). A site's number counts its element's sites in the structure's order.", "Spin–orbit coupling is left out, which can move the gradients at and beside Ir. In our tests it moved some heavy elements' by next to nothing, and Bi's in Bi₂Se₃ by over half.", "The remaining notes are on the crystal's structure and ground state.", "r²SCAN puts Cu's and Ag's filled d levels too high, so such a compound's gap is typically 0.8 to 1.5 eV too narrow, and can close."], "values": {"sites": {"Ag": {"Vzz_1e21_V_per_m2": -5.08, "asymmetry": 0.38}, "Ir": {"Vzz_1e21_V_per_m2": 5.37, "asymmetry": 0.17, "Vzz_axis": "at 57° to its shortest bond (to O)", "isotope": "191Ir", "quadrupole_coupling_size_MHz": 106, "highest_NQR_line_MHz": 53.2}, "S": {"Vzz_1e21_V_per_m2": -3.19, "asymmetry": 0.19, "isotope": "33S", "quadrupole_coupling_size_MHz": 5.35, "highest_NQR_line_MHz": 2.69}, "O1": {"Vzz_1e21_V_per_m2": 15.4, "asymmetry": 0.49, "isotope": "17O", "quadrupole_coupling_size_MHz": 9.54, "highest_NQR_line_MHz": 2.74}, "O2": {"Vzz_1e21_V_per_m2": 12.6, "asymmetry": 0.25, "isotope": "17O", "quadrupole_coupling_size_MHz": 7.79, "highest_NQR_line_MHz": 2.31}, "O3": {"Vzz_1e21_V_per_m2": 15.0, "asymmetry": 0.58, "isotope": "17O", "quadrupole_coupling_size_MHz": 9.29, "highest_NQR_line_MHz": 2.64}}}, "structure": {"cell": {"a": 7.971, "b": 5.164, "c": 7.334, "beta": 93.21}, "sites": [["Ag", "2a", 0, 0, 0], ["Ir", "2c", 0, 0, 0.5], ["S", "4i", 0.3666, 0, 0.7143], ["O", "4i", 0.2544, 0, 0.5464], ["O", "4i", 0.2884, 0, 0.8865], ["O", "8j", 0.0209, 0.2643, 0.2932]], "relaxed_in": "r²SCAN", "starting_structure": "a calculated one, made by putting other elements into a structure from the Materials Project or the Crystallography Open Database and relaxing it with the learned potential PET-OMat"}, "ground_state": {"method": "r²SCAN", "program": "dft", "energy_above_hull_meV_per_atom": 0, "magnetic_order": "none"}, "notes_on_the_results": {"notes": ["By Löwdin's projections in the DFT code, Ir's d orbitals hold 7.25 electrons, and dxy + dx²−y² − (dxz + dyz)/2 − dz² is +0.06, with z along the axis of Vzz. These counts move charge from anions to cations, so they compare only between sites with like neighbours, and to about 0.03 electron. A positive imbalance makes Vzz more positive, but uneven p orbitals, which aren't counted, often outweigh it.", "The gradient at Ir is less sure than the known error says."]}, "run_times": {"this_property": ["r²SCAN single point with electric field gradients (12 atoms, 288 k-points): 28 s on 4 vCPUs (Intel Xeon).", "r²SCAN single point (12 atoms, 288 k-points): 17 s on 4 vCPUs (AMD EPYC).", "Together these used 3.0 vCPU-minutes."]}}